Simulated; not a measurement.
{"formula": "CoBr2·4H2O", "space_group": "P2_1/c", "property": "magnetic ground state among collinear orders", "method": {"name": "r²SCAN+U+rVV10 (U = 2.3 eV on Co)", "program": "dft", "known_error": "On oxides and halides with a U in our tests, it told rightly whether a magnet has a net moment or is an antiferromagnet in 158 of 184, missed measured ordered moments by 0.3 μB on average, and gave an order to 10 of 11 that really have none. Its competing phases and elements may have used any of our builds. Put on one zero, their energies agreed within 0.13 meV per atom in nine of ten, but about one magnetic run in fifty ended in another state."}, "notes": ["The moments are spins alone, and a site's is that within a sphere whose radius is about 0.4 of its atom's shortest bond.", "In our tests on oxides, the gap in r²SCAN with a U missed measured ones by 0.5 eV on average, and was about as often too wide as too narrow."], "caution": "Some of these results are doubtful; see the notes after them.", "values": {"magnetic_order": "ferromagnetic", "kind_of_order_is_decided_in_this_method": false, "net_moment_μB_per_formula_unit": 3.0, "magnetisation_T": 0.21, "site_moments_μB": {"Co": 2.61}, "list_of_orders": [{"order": "spins opposed in half of the Co–Co pairs at 5.47 Å, all at 6.14 Å and all at 6.91 Å", "energy_meV_per_magnetic_atom": -0.5}, {"order": "spins opposed in all of the Co–Co pairs at 5.47 Å, all at 6.14 Å and none at 6.91 Å", "energy_meV_per_magnetic_atom": -0.5}, {"order": "spins opposed in none of the Co–Co pairs at 5.47 Å, all at 6.14 Å and none at 6.91 Å", "energy_meV_per_magnetic_atom": -0.4}, {"order": "spins opposed in half of the Co–Co pairs at 5.47 Å, all at 6.14 Å and none at 6.91 Å", "energy_meV_per_magnetic_atom": -0.4}, {"order": "parallel spins", "energy_meV_per_magnetic_atom": 0}]}, "structure": {"cell": {"a": 6.139, "b": 6.911, "c": 8.49, "beta": 110.31}, "sites": [["Co", "2a", 0, 0, 0], ["O", "4e", 0.0093, 0.006, 0.2461], ["O", "4e", 0.2352, 0.2247, 0.0559], ["H", "4e", 0.1095, 0.5611, 0.2151], ["H", "4e", 0.1111, 0.5714, 0.8385], ["H", "4e", 0.3198, 0.2438, 0.979], ["H", "4e", 0.3578, 0.2184, 0.1662], ["Br", "4e", 0.3334, 0.7383, 0.0873]], "relaxed_in": "r²SCAN+U+rVV10 (U = 2.3 eV on Co)", "starting_structure": "a calculated one from the Materials Project"}, "ground_state": {"method": "r²SCAN+U+rVV10", "program": "dft", "energy_above_hull_meV_per_atom": 4}, "notes_on_the_results": {"notes": ["By their coarse meshes of k-points, the list's energies can be several meV off.", "The lowest orders that were compared lie within 1 meV per magnetic atom of each other, so in this method the crystal would order only below about 10 K, if at all, unless other pairs of spins couple more strongly.", "The magnetic order is undecided, since the lowest states are too close to rank with confidence. One of them has opposed spins and no net moment, and the values are for another.", "No state is clearly lower than this one, of those found from 14 collinear starts. The list's distances and energies, per Co, are from rougher runs with fewer k-points, on the structure relaxed from parallel spins. With the full k-points, and relaxed only where that promised a gain, the best other state lies 0.5 meV per Co lower. That is so slight that parallel spins are shown by convention. The gap depends on the order: in r²SCAN+U+rVV10 and on the same k-points, another state, with opposed spins and no net moment, has a gap that is 0.08 eV wider. The list leaves out further states, from −0.3 up.", "The electrons with a U may settle in several states, and this is the lowest that a search found in this cell."]}}